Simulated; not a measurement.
{"formula": "KTl2TiCl6", "space_group": "P-1", "property": "magnetic ordering temperature, exchange couplings and magnons", "method": {"name": "r²SCAN+U+rVV10 (U = 1.4 eV on Ti) fit to collinear orders' energies, with a classical Monte Carlo", "program": "The DFT code and UppASD 6.0.2", "known_error": "On oxides and fluorides with a U it was mostly too low, and came within a quarter of the measured ordering temperature for 7 of 9 in our first test but only 1 of 11 in a second, where it gave 0.1 to 2 times the measured one, and it was far too high for a ferromagnetic iodide."}, "notes": ["These values belong to the calculated collinear order, which may well not be the real one, and another order would have others.", "The couplings are from the energies of collinear orders, with the relaxed crystal held. 18 runs were made, in cells of up to 40 atoms. The k-meshes have 12 to 18 points.", "The model leaves out anisotropy, which can hold a collinear order against a small gain.", "The Curie–Weiss temperature is much rougher than an ordering temperature, and can have the wrong sign where couplings compete.", "A coupling's neighbours are the number of such pairs that an atom of its first site has, on average.", "With the same couplings, quantum spins S would have mean-field and Curie–Weiss temperatures (S + 1)/S times as large as these classical ones.", "With a U the couplings and magnons may still be too strong. Classical spins order too low, which can hide that in the temperature.", "The values leave out spin–orbit coupling.", "The remaining notes are on the crystal's structure and ground state.", "In our tests on five chlorides and bromides, the gap in r²SCAN with a U was up to 1.5 eV too narrow.", "r²SCAN+U+rVV10 can choose the wrong magnetic order, or give one to a crystal that really has none.", "A U can give moments to a compound with one d electron that really has none, as it does the metal SrVO₃, and VO₂, whose ions really pair.", "With a U, an order of the d orbitals can distort a crystal far more than it really does."], "caution": "Some of these results are doubtful; see the notes after them.", "structure": {"cell": {"a": 6.966, "b": 7.132, "c": 7.137, "alpha": 66.32, "beta": 66.06, "gamma": 66.57}, "sites": [["K", "1a", 0, 0, 0], ["Tl", "2i", 0.2546, 0.269, 0.2526], ["Ti", "1h", 0.5, 0.5, 0.5], ["Cl", "2i", 0.1851, 0.6866, 0.361], ["Cl", "2i", 0.294, 0.6366, 0.8128], ["Cl", "2i", 0.3704, 0.1872, 0.6893]], "relaxed_in": "r²SCAN+U+rVV10 (U = 1.4 eV on Ti)", "starting_structure": "a calculated one from the Alexandria database"}, "values": {"curie_temperature_K": null, "mean_field_temperature_K": null, "curie_weiss_temperature_K": -0.5, "model_keeps_the_order": false, "magnon_bandwidth_meV": null, "mean_spins_with_what_they_induce_μB": {"Ti": 1.0}, "chief_couplings": [{"pair": "Ti–Ti", "distance_Å": 6.97, "neighbours": 2, "J_meV": -0.04}, {"pair": "Ti–Ti", "distance_Å": 7.13, "neighbours": 2, "J_meV": -0.05}, {"pair": "Ti–Ti", "distance_Å": 7.13, "neighbours": 2, "J_meV": 0.02}, {"pair": "Ti–Ti", "distance_Å": 7.69, "neighbours": 2, "J_meV": -0.01}, {"pair": "Ti–Ti", "distance_Å": 7.74, "neighbours": 2, "J_meV": 0.01}]}, "ground_state": {"method": "r²SCAN+U+rVV10", "program": "dft", "energy_above_hull_meV_per_atom": 15, "magnetic_order": "ferromagnetic", "kind_of_order_is_decided_in_this_method": false}, "notes_on_the_results": {"notes": ["They are fitted to E = −Σ J e·e over pairs of unit vectors, so a positive J favours parallel spins. There are 6 couplings, out to 7.8 Å, which take in those of longer bonds. Of the couplings, 1 is too small to tell from none, and taken as none. The fit misses the energies by 0.00 meV per spin, where those energies span 0.22 meV per spin. One of the orders lies 0.15 meV per spin below the calculated order.", "All of one atom's couplings add up to: Ti −0.13 meV.", "Cooled in UppASD, the model ends in another collinear order, 0.15 meV per spin below this order. In that state the Ti–Ti pairs at 6.97 Å that are parallel in this order have a mean cosine of −1.00, and the Ti–Ti pairs at 7.13 Å that are parallel in this order have a mean cosine of 0.00.", "In a classical Monte Carlo (UppASD) the cooled state orders at 0.40 K, against 0.69 K in mean field. Since that state isn't the collinear order that was calculated, neither of its temperatures is given as a value. In one direction the order has next to no stiffness, so the Monte Carlo's figure depends much on the shape of the sample that was simulated, and isn't given as a value.", "The remaining notes are on the crystal's structure and ground state.", "The crystal's relaxation began in space group R3 with 10 atoms in the primitive cell, and didn't keep that symmetry.", "The magnetic order is undecided, since the lowest states are too close to rank with confidence.", "The gap depends on the order: in r²SCAN+U+rVV10 and on the same k-points, another state, with opposed spins and no net moment, has a gap that is 0.18 eV wider."]}, "run_times": {"this_property": ["r²SCAN+U+rVV10 single point, 18 runs (spin-polarised): from 6 s (20 atoms, 18 k-points) to 36 s (40 atoms, 12 k-points) on 16 vCPUs, summing to 5.3 min.", "UppASD, classical Heisenberg Monte Carlo temperature scan with the model's ground state (1 spin and 5 couplings per cell, supercells of some thousands of spins): 23 s on 16 vCPUs (AMD EPYC).", "Together these used 90 vCPU-minutes."]}}